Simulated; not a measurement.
{"formula": "Tl3Ce3US8", "space_group": "R-3m", "property": "magnetic ground state among collinear orders", "method": {"name": "r²SCAN+rVV10", "program": "dft", "known_error": "On compounds of Ce, Yb and the actinides in our tests, it told rightly whether a magnet has a net moment or is an antiferromagnet in 29 of 41, and gave moments to 30 of 43 that have no magnetic order. Its competing phases and elements may have used any of our builds. Put on one zero, their energies agreed within 0.13 meV per atom in nine of ten, but about one magnetic run in fifty ended in another state."}, "notes": ["The moments are spins alone, and a site's is that within a sphere whose radius is about 0.4 of its atom's shortest bond.", "A label such as S2 counts that element's sites, in the structure's order.", "The values with spin–orbit coupling rest on a further run, with no atom moved and the spins started along c. All the others leave it out. A small change in Ce's spin doesn't show that the coupling matters little.", "r²SCAN leaves the 4f electron of trivalent Ce at the Fermi level, which can make an insulator a metal. A partly filled 4f shell has several states in r²SCAN, and a calculation can end in one that is up to 0.1 eV per atom above the lowest.", "A partly filled 5f shell has several states in r²SCAN, and a calculation can end in one that is up to 0.1 eV per atom above the lowest, with another gap and another ranking of the magnetic orders.", "The moments on uranium are the spins alone, without the orbital moment, which opposes the spin and is usually as large or larger. The real moments on uranium, and their order, may be quite different, or they may vanish.", "r²SCAN puts the filled 5f levels of uranium too high and the empty ones too low, so the real gap may be much wider than r²SCAN's.", "The moment on Ce is the spin alone, without the orbital moment, which opposes the spin and is usually larger."], "caution": "Some of these results are doubtful; see the notes after them.", "values": {"magnetic_order": "ferromagnetic", "kind_of_order_is_decided_in_this_method": false, "net_moment_μB_per_formula_unit": 5.0, "magnetisation_T": 0.13, "site_moments_μB": {"Ce": 0.98, "U": 1.9, "S2": -0.04}, "with_spin_orbit": {"sizes_of_spin_moments_μB": {"Ce": 0.97, "U": 1.75}, "net_spin_moment_μB_per_formula_unit": 4.85}, "without_it_on_the_same_k_points": {"sizes_of_spin_moments_μB": {"Ce": 0.99, "U": 1.91}, "net_spin_moment_μB_per_formula_unit": 5.0}, "list_of_orders_from_another_structure_or_filling": [{"order": "spins opposed in 2/3 of the Ce–Ce pairs at 4.15 Å, 2/3 at 7.77 Å and 2/3 of the Ce–U pairs at 4.15 Å", "energy_meV_per_magnetic_atom": -44}, {"order": "spins opposed in 2/3 of the Ce–Ce pairs at 4.15 Å, 2/3 at 7.77 Å and 1/3 of the Ce–U pairs at 4.15 Å", "energy_meV_per_magnetic_atom": -42}, {"order": "spins opposed in none of the Ce–Ce pairs at 4.15 Å, all at 7.77 Å and all of the Ce–U pairs at 4.15 Å", "energy_meV_per_magnetic_atom": -18.5}, {"order": "parallel spins", "energy_meV_per_magnetic_atom": 0}, {"order": "Ce opposed to U (spins opposed in none of the Ce–Ce pairs at 4.15 Å, none at 7.77 Å and all of the Ce–U pairs at 4.15 Å)", "energy_meV_per_magnetic_atom": 6.1}]}, "structure": {"cell": {"a": 8.332, "c": 22.142}, "sites": [["Tl", "9d", 0.5, 0, 0.5], ["Ce", "9e", 0.5, 0, 0], ["U", "3a", 0, 0, 0], ["S", "6c", 0, 0, 0.2648], ["S", "18h", 0.1595, 0.8405, 0.0661]], "relaxed_in": "r²SCAN+rVV10", "starting_structure": "a calculated one from the Alexandria database"}, "ground_state": {"method": "r²SCAN+rVV10", "program": "dft", "energy_above_hull_meV_per_atom": 52}, "notes_on_the_results": {"notes": ["By their coarse meshes of k-points, the list's energies can be several meV off.", "The magnetic order is undecided, since no other order was obtained on this structure. The values are for the one that reached it.", "This is the lowest state found from 11 collinear starts. The list's distances and energies, per Ce or U atom, are from rougher runs with fewer k-points, on the structure to which parallel spins first relaxed. With the two compared states relaxed and with the full k-points, the lowest of them no longer lies lower. The list leaves out further states, from +0.5 up.", "Parallel spins gain 53 meV per Ce or U atom on leaving the crystal's symmetry, under which the electrons share a degenerate level's orbitals equally. That comes from filling some of those orbitals rather than others, together with the distortion, and mostly from the filling if the atoms hardly move. No other order was obtained there, so none is compared with it.", "Spin–orbit coupling, which the search of orders leaves out, splits an f shell's levels by itself, so the real crystal may gain nothing by distorting.", "A distortion to a lower symmetry strains the crystal by up to 0.3% and shifts atoms by up to 0.01 Å, which is averaged out in the structure that is given. Before that averaging, U has 6 S (2 at 2.71 and 4 at 2.73 Å).", "The list is from before parallel spins gained 53 meV per Ce or U atom, so its differences hold much of that gain, and aren't couplings of the spins."]}}